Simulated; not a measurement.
{"formula": "SnSiSe3", "space_group": "P2_1/c", "property": "point defect", "of": {"defect": "N on Se's site", "site": ["Se", "4e", 0.5102, 0.7237, 0.8065]}, "method": {"name": "HSE06 supercell at one k-point, with the atoms held where r²SCAN+rVV10 left them after a search in PBEsol, and corrected for its size", "program": "VASP 6.6.1, with our DFT code for the band gap and the permittivities, and pydefect 0.10.1 for the correction", "known_error": "Only two deep acceptors' levels were checked, which were 0.06 and 0.13 eV deeper than measured; it binds localised holes less deeply than our study in r²SCAN, by up to 2 eV in the widest gaps."}, "notes": ["Only the nearest neighbours are listed, so longer bonds may be left out.", "The remaining notes are on the crystal's structure and ground state.", "The gap in r²SCAN+rVV10 is typically 20 to 30% too narrow, by our tests."], "caution": "Some of these results are doubtful; see the notes after them.", "values": {"host_band_gap_eV": 2.21, "stable_charges": [0, -1], "further_charges_may_be_stable": true, "transition_levels": [{"charges": "0/-1", "above_valence_band_eV": null, "below_conduction_band_eV": null}]}, "structure": {"cell": {"a": 7.502, "b": 10.893, "c": 7.007, "beta": 105.83}, "sites": [["Sn", "4e", 0.1307, 0.0617, 0.2821], ["Si", "4e", 0.3125, 0.7151, 0.4887], ["Se", "4e", 0.0481, 0.6756, 0.9072], ["Se", "4e", 0.23, 0.5156, 0.4224], ["Se", "4e", 0.5102, 0.7237, 0.8065]], "relaxed_in": "r²SCAN+rVV10", "starting_structure": "a calculated one from the Alexandria database"}, "ground_state": {"method": "r²SCAN+rVV10", "program": "our DFT code", "energy_above_hull_meV_per_atom": 10, "magnetic_order": "none"}, "notes_on_the_results": {"notes": ["Charges from +1 to −1 were calculated, in a supercell of 60 atoms whose images lie 10.9 Å apart. There, at one mean-value k-point, away from Γ, VASP relaxed eleven defect structures with PBEsol, and then, with r²SCAN+rVV10, the best at each charge that the defect held. A relaxation stops, often at its first step in the second functional, once it is predicted to gain under 4 meV more in the first or 8 meV in the second, and that gain is counted. One that runs out of steps may have up to 50 meV left. The size correction (after Kumagai and Oba) uses a static permittivity of 9 to 29 by axis. Of three sites it is on the one that is lowest at a charge of −1, by 0.36 and 0.57 eV in PBEsol. Its other charges were started only there, and on another site its levels may differ.", "VASP then ran HSE06 on three of the defect's structures and on the perfect cell, with the atoms held. Those are the states that were stable in r²SCAN or might become so, and the hybrid hasn't tested any other charge. The valence-band top is the perfect cell's highest level, moved by r²SCAN's step from its k-point to the true top, and the gap of 2.2 eV is HSE06's by our DFT code. These values leave out spin–orbit coupling, which narrows the ground state's gap by 0.04 eV.", "As the Fermi level rises through the gap, the defect's charge goes from 0 to −1. (0/−1) isn't settled: at a charge of 0, the study in r²SCAN, with self-interaction taken out, traps its hole, and the hybrid binds it less than that study does, and by under 0.6 eV if at all, on a structure from that study. It isn't known whether the defect can turn positive.", "Counting from the valence-band top, the study from r²SCAN+rVV10's energies, in the same gap, has (0/−1) at 0.33 eV. That study's energy at a charge of 0 isn't plain r²SCAN's, whose self-interaction tends to spread a carrier. The trapped hole's energy is taken from its orbital, as calculated in the same structure without that carrier.", "At a charge of −1, it has 2 Si at 1.66 Å, where Se had 2 Si at 2.31 Å, and lies 0.6 Å off the site.", "With self-interaction taken out, the study in r²SCAN traps a hole 0.33 eV from the valence-band top, at a charge of 0. Methods can differ by half an eV or more on such a carrier, even on one structure.", "These further numbers aren't settled. A state at a charge of 0 isn't counted, since a carrier is bound less than in r²SCAN with its self-interaction taken out. If it is counted, then by HSE06's own states, at 0 and −1, (0/−1) lies 0.21 eV above the valence-band top. The energy of so spread a hole depends on the cell. At its one k-point, the perfect crystal's highest filled level lies 0.18 eV below the valence-band top, and the hole gains up to 0.08 eV by exchange with itself.", "No starting structure put a second hole into the first one's distortion, so a state with two may lie lower than any here, which would deepen its level or add one."]}, "run_times": {"this_property": ["Our DFT code, r²SCAN single point (20 atoms, 20 k-points): 14 s on 4 vCPUs (AMD EPYC).", "Our DFT code, r²SCAN single point (20 atoms, 90 k-points): 15 s on 16 vCPUs (AMD EPYC).", "Our DFT code, r²SCAN single point with band energies, 6 runs (20 atoms): from 10 s (20 k-points, bands at 15 k-points) to 21 s (20 k-points, bands at 62 k-points) on 16 vCPUs, summing to 86 s.", "Our DFT code, r²SCAN single point with band energies (20 atoms, 20 k-points, bands at 4 k-points): 18 s on 4 vCPUs (AMD EPYC).", "Our DFT code, HSE06 single point with band energies (20 atoms, 20 k-points, bands at 4 k-points): 3.2 min on 32 vCPUs (Intel Xeon).", "Our DFT code, r²SCAN DFPT Γ-point phonons, permittivity and Born charges with their ground state (20 atoms, 36 k-points, further k-points of its own for the field's response): 4.3 min on 16 vCPUs (Intel Xeon).", "pydefect, finite-size charge corrections, 20 runs: 2 to 3 s each on 4 vCPUs, summing to 45 s.", "Its runs, timed or not, include those on the perfect crystal, and the semilocal search for the defect's structures."]}}